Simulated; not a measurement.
{"formula": "LaMoN3", "space_group": "C2/c", "property": "elastic stiffness", "method": {"name": "r²SCAN, from the stresses under strains of about 1% with the atoms relaxed, at 0 K", "program": "dft", "known_error": "In our tests of r²SCAN on semiconductors and insulators without moments, the bulk modulus was typically 6% from the measured one (167 crystals), and the shear modulus 4%, mostly too high (57)."}, "notes": ["The constants are the independent ones, in Voigt's notation, with x along a and y in the plane of a and b.", "The first three moduli are a polycrystal's, as Hill's means of Reuss's and Voigt's bounds, and they give the sound speeds and the Debye temperature. The hydrostatic bulk modulus is a single crystal's, in the limit of zero pressure. The minimum conductivity is Cahill's estimate of what vibrations alone would carry in the same solid fully disordered, at high temperature, and isn't the crystal's.", "An elastically stable crystal can still have unstable vibrations.", "The remaining notes are on the crystal's structure and ground state.", "The gap in r²SCAN is typically 20 to 30% too narrow, by our tests."], "values": {"bulk_modulus_GPa": 90.5, "shear_modulus_GPa": 38.1, "young_modulus_GPa": 100, "poisson_ratio": 0.32, "elastically_stable": true, "elastic_constants_GPa": {"C11": 121, "C12": 76.3, "C13": 66.3, "C22": 126, "C23": 50.3, "C33": 250, "C44": 28.7, "C55": 37.6, "C66": 48.6, "C15": 12.8, "C25": 6.7, "C35": 50.6, "C46": 2.2}, "density_g_per_cm3": 5.63, "hydrostatic_bulk_modulus_GPa": 83.0, "bulk_modulus_bounds_GPa": [83.0, 98.1], "shear_modulus_bounds_GPa": [33.0, 43.3], "universal_anisotropy_index": 1.7, "bulk_over_shear_modulus": 2.38, "young_moduli_along_x_y_z_GPa": [69.3, 77.2, 160], "linear_compressibilities_along_x_y_z_per_TPa": [4.47, 4.27, 3.32], "longitudinal_sound_speed_km_per_s": 5.01, "transverse_sound_speed_km_per_s": 2.6, "mean_sound_speed_km_per_s": 2.91, "debye_temperature_K": 342, "minimum_lattice_thermal_conductivity_W_per_m_K": 0.88}, "structure": {"cell": {"a": 10.797, "b": 10.099, "c": 6.294, "beta": 107.72}, "sites": [["La", "4e", 0, 0.0927, 0.25], ["La", "4e", 0, 0.6833, 0.25], ["Mo", "8f", 0.2093, 0.4102, 0.2539], ["N", "8f", 0.1149, 0.112, 0.6545], ["N", "8f", 0.1333, 0.2594, 0.1453], ["N", "8f", 0.1506, 0.4778, 0.4986]], "relaxed_in": "r²SCAN", "starting_structure": "a calculated one from the Materials Project"}, "ground_state": {"method": "r²SCAN", "program": "dft", "energy_above_hull_meV_per_atom": 0, "magnetic_order": "none"}, "run_times": {"this_property": ["r²SCAN relaxation in a fixed cell for the elastic constants, 6 runs (20 atoms, 60 k-points): from 29 s (1 step) to 2.5 min (7 steps) on 4 vCPUs (Intel Xeon), summing to 8.6 min.", "r²SCAN relaxation in a fixed cell for the elastic constants, 3 runs (20 atoms, 60 k-points, 6 steps): 27 to 53 s each on 16 vCPUs, summing to 1.9 min.", "Together these used 65 vCPU-minutes."]}}